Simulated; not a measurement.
{"formula": "C12H14O2S", "space_group": "P-1", "property": "relaxed structure and formation energy", "method": {"name": "r²SCAN+rVV10", "program": "dft", "known_error": "On molecular and organic crystals with hydrogen in our tests, none with a Hubbard U, it put 14 formation energies 0.1 eV per atom below their measured enthalpies, and made volumes 5% too small, on average. Its competing phases and elements may have used any of our builds. Put on one zero, their energies agreed within 0.13 meV per atom in nine of ten, but about one magnetic run in fifty ended in another state."}, "notes": ["The hull is built from a list of measured and predicted phases of these elements, in the same method. Most of those were relaxed by a learned potential and then loosely by DFT, which in a few left the potential's cell as it was.", "The formation energy leaves out zero-point energy, which matters with so much hydrogen.", "The cohesive energy is relative to free atoms, and not to free molecules.", "An organic compound can lie far above the hull and still keep, since its bonds change only over high barriers.", "The groups are judged by their atoms' distances, and leave out bonds to metals.", "A label such as C1 counts that element's sites, in the structure's order.", "The formation energy is relative to graphite, H₂ molecules, O₂ molecules and orthorhombic S₈.", "Our list of phases has no other structure of this formula, so none was compared.", "In a crystal of molecules, the gap in r²SCAN+rVV10 was typically 35 to 45% narrower than by G₀W₀ in our tests."], "structure": {"cell": {"a": 7.868, "b": 8.568, "c": 8.653, "alpha": 97.72, "beta": 108.37, "gamma": 106.48}, "sites": [["C", "2i", 0.0092, 0.295, -0.0013], ["C", "2i", 0.0202, 0.832, 0.7728], ["C", "2i", 0.0749, 0.2978, 0.1701], ["C", "2i", 0.1493, 0.8342, 0.1193], ["C", "2i", 0.1793, 0.9632, 0.8889], ["C", "2i", 0.1976, 0.5501, 0.4161], ["C", "2i", 0.2386, 0.9608, 0.0587], ["C", "2i", 0.2463, 0.4421, 0.2925], ["C", "2i", 0.3126, 0.1164, 0.884], ["C", "2i", 0.3098, 0.0449, 0.5671], ["C", "2i", 0.3991, 0.6477, 0.8794], ["C", "2i", 0.437, 0.1941, 0.0453], ["H", "2i", 0.0294, 0.1714, 0.3601], ["H", "2i", 0.085, 0.3957, 0.9555], ["H", "2i", 0.0865, 0.5969, 0.3506], ["H", "2i", 0.1467, 0.4776, 0.4971], ["H", "2i", 0.1951, 0.8358, 0.2515], ["H", "2i", 0.1696, 0.9462, 0.5201], ["H", "2i", 0.2667, 0.6716, 0.8222], ["H", "2i", 0.3121, 0.52, 0.2222], ["H", "2i", 0.3237, 0.6584, 0.4966], ["H", "2i", 0.3332, 0.0985, 0.4649], ["H", "2i", 0.3536, 0.3934, 0.3633], ["H", "2i", 0.3843, 0.5802, 0.9752], ["H", "2i", 0.4233, -0.0019, 0.6255], ["H", "2i", 0.4173, 0.5681, 0.7807], ["O", "2i", 0.131, 0.2422, 0.6476], ["O", "2i", 0.3949, 0.1013, 0.1535], ["S", "2i", 0.3174, 0.2144, 0.7196]], "relaxed_in": "r²SCAN+rVV10", "before_relaxation": {"source": "a measured one from the Crystallography Open Database", "space_group": "P-1", "cell": {"a": 8.031, "b": 8.767, "c": 8.902, "alpha": 97.74, "beta": 108.72, "gamma": 107.29}, "sites": [["C", "2i", 0.0168, 0.291, 0.0096], ["C", "2i", 0.0173, 0.8325, 0.7693], ["C", "2i", 0.079, 0.2957, 0.1768], ["C", "2i", 0.1394, 0.8372, 0.1079], ["C", "2i", 0.1751, 0.9623, 0.885], ["C", "2i", 0.1996, 0.5496, 0.4111], ["C", "2i", 0.2314, 0.961, 0.0499], ["C", "2i", 0.2488, 0.4398, 0.2993], ["C", "2i", 0.3101, 0.1141, 0.8823], ["C", "2i", 0.3148, 0.0425, 0.5772], ["C", "2i", 0.4005, 0.6538, 0.8841], ["C", "2i", 0.4327, 0.1902, 0.0395], ["H", "2i", 0.0237, 0.1688, 0.3437], ["H", "2i", 0.084, 0.3789, 0.9751], ["H", "2i", 0.1121, 0.5949, 0.3451], ["H", "2i", 0.1401, 0.4846, 0.4739], ["H", "2i", 0.1804, 0.8395, 0.2212], ["H", "2i", 0.1921, 0.9523, 0.538], ["H", "2i", 0.2873, 0.6792, 0.8341], ["H", "2i", 0.3121, 0.5072, 0.2388], ["H", "2i", 0.3148, 0.6403, 0.4868], ["H", "2i", 0.3351, 0.0818, 0.4842], ["H", "2i", 0.3392, 0.3966, 0.3671], ["H", "2i", 0.3856, 0.5954, 0.9681], ["H", "2i", 0.4148, 0.0027, 0.6306], ["H", "2i", 0.4184, 0.584, 0.7995], ["O", "2i", 0.1366, 0.2345, 0.6485], ["O", "2i", 0.3889, 0.0999, 0.1454], ["S", "2i", 0.319, 0.2098, 0.7223]]}}, "values": {"formation_energy_eV_per_atom": -0.157, "energy_above_hull_meV_per_atom": 175, "cohesive_energy_eV_per_atom": 4.78, "band_gap_eV": 3.66, "gap_is_direct": false, "least_direct_gap_eV": 3.74, "density_g_per_cm3": 1.43, "volume_Å3_per_atom": 8.87, "magnetic_order": "none", "covalent_groups_of_non_metals_per_formula_unit": {"C12H14O2S": 1}, "dimensions_of_bonding": 0, "is_polar": false, "nearest_neighbours_Å": {"C–H": 1.08, "C–C": 1.37, "C–O": 1.37, "O–S": 1.5}, "neighbours": {"C1, C2 and C4": "1 H at 1.08 Å and 2 C at 1.38 to 1.40 Å (C–C–C 116 to 122°)", "C3 and C5": "3 C at 1.39 to 1.51 Å", "C6 and C11": "3 H at 1.09 to 1.10 Å and 1 C at 1.47 to 1.53 Å", "C7 and C12": "1 O at 1.37 to 1.38 Å and 2 C at 1.37 to 1.47 Å", "C8": "2 H at 1.09 and 1.10 Å (106° apart) and 2 C at 1.51 and 1.53 Å (C–C–C 113°)", "C9": "2 C at 1.37 and 1.44 Å (107° apart) and 1 S at 1.75 Å", "C10": "3 H at 1.09 Å and 1 S at 1.80 Å", "H1, H2, H3, H4, H5, H6, H7, H8, H9, H10, H11, H12, H13 and H14": "1 C at 1.08 to 1.10 Å", "O1": "1 S at 1.50 Å", "O2": "2 C at 1.37 and 1.38 Å (107° apart)", "S": "1 O at 1.50 Å and 2 C at 1.75 and 1.80 Å"}, "lowest_mixture_of_other_formulas": [{"formula": "CH4", "space_group": "I-43m", "share_of_atoms": 0.431, "formation_energy_eV_per_atom": -0.258, "structure_is_from": "the Materials Project"}, {"formula": "C", "share_of_atoms": 0.328}, {"formula": "H2O", "space_group": "R-3", "share_of_atoms": 0.207, "formation_energy_eV_per_atom": -1.067, "structure_is_from": "the Materials Project"}, {"formula": "S", "share_of_atoms": 0.035}], "energy_above_that_mixture_meV_per_atom": 175}, "measured": ["Measured at 173 K: a = 8.031 Å, b = 8.767 Å, c = 8.902 Å, α = 97.74°, β = 108.72° and γ = 107.29° (Choi et al., Acta Crystallographica E, 2007; COD 2214199). The relaxed volume is 6.1% smaller. In the measured cell, the relaxed fractional coordinates put every atom but H within 0.12 Å of its measured place, and every H within 0.27 Å. A measured place of H is often rough, above all where it was found with X-rays, which hardly see H and put it too near the atom that it is bonded to."], "notes_on_the_results": {"notes": ["DFT reaches this structure both by itself and after a learned potential has taken the relaxation's first steps. No distortion of lower symmetry was looked for, except any that an order of spins or orbitals brings, so the crystal may be unstable against one.", "Its volume ends 6% smaller than in the measured structure from which it began. The calculation leaves out thermal and zero-point expansion.", "The strongest bonds, judged by their lengths, form separate C₁₂H₁₄O₂S groups, and the shortest contact between those is H–O at 2.29 Å. Between atoms other than H it is C–O at 3.36 Å.", "No moments survive from a start with parallel spins.", "The band gap is indirect, from the zone-boundary point k = (0.5, 0, 0) to a point near k = (0.01, 0.44, 0.22). The least direct gap lies at a point near k = (0.33, 0.22, 0.17). Here k is in the reciprocal axes of the conventional cell."]}, "run_times": {"relaxation_and_ground_state": ["The learned potential PET-MAD, first guess at the structure, which DFT may not use (58 atoms): 43 s on 4 vCPUs (AMD EPYC).", "r²SCAN+rVV10 single point, 2 runs (58 atoms, 3×3×3 k-mesh, spin-polarised): 15 to 17 s each on 16 vCPUs (AMD EPYC).", "r²SCAN+rVV10 relaxation, 4 runs (58 atoms): from 7 s (12 k-points, 3 steps) to 32 s (3×3×3 k-mesh, 13 steps) on 16 vCPUs (AMD EPYC), summing to 85 s.", "r²SCAN+rVV10 single point with band energies, 3 runs (58 atoms, 3×3×3 k-mesh): from 10 s (bands at 15 k-points) to 31 s (bands at 107 k-points) on 16 vCPUs (AMD EPYC), summing to 58 s.", "Together these used 50 vCPU-minutes."]}}